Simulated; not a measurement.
{"formula": "C8H14O8", "space_group": "P-1", "property": "spin–orbit splittings at the band edges", "method": {"name": "r²SCAN with spin–orbit coupling", "program": "dft", "known_error": "In our tests on 11 semiconductors with no atom heavier than tellurium, r²SCAN's split-off energies were typically 5% under the measured ones (in Carrier and Wei, arXiv:cond-mat/0403409), while its gaps are usually too narrow, and its spin splittings have had only one test against measurement (Sakano et al., arXiv:1205.3005)."}, "notes": ["The bands, and so the gap, were made self-consistent with spin–orbit coupling, with no atom moved.", "The crystal has an inversion, which with time reversal keeps every level twofold, so no band's spins are split.", "Coordinates of k are in the reciprocal axes of the conventional cell.", "The remaining notes are on the crystal's structure and ground state.", "In a crystal of molecules, the gap in r²SCAN+rVV10 was typically 35 to 45% narrower than by G₀W₀ in our tests."], "values": {"r²SCAN_gap_without_the_coupling_eV": 5.47, "r²SCAN_gap_with_the_coupling_eV": 5.47, "valence_top_at": "near k = (0.13, 0.25, 0.25)", "conduction_bottom_at": "near k = (0.31, 0.29, −0.35)", "valence_spin_splitting_meV": 0, "valence_spin_splitting_coefficient_α_eV_Å": 0, "conduction_spin_splitting_meV": 0, "conduction_spin_splitting_coefficient_α_eV_Å": 0}, "structure": {"cell": {"a": 7.716, "b": 7.961, "c": 9.113, "alpha": 95.5, "beta": 109.23, "gamma": 107.13}, "sites": [["C", "2i", 0.0595, 0.2976, 0.1344], ["C", "2i", 0.0631, 0.2694, 0.5458], ["C", "2i", 0.1157, 0.7812, 0.4121], ["C", "2i", 0.2532, 0.3437, 0.6949], ["C", "2i", 0.278, 0.9609, 0.2727], ["C", "2i", 0.2889, 0.197, 0.7853], ["C", "2i", 0.3803, 0.5056, 0.2272], ["C", "2i", 0.4219, 0.4255, 0.6407], ["H", "2i", -0.0052, 0.4018, 0.1359], ["H", "2i", 0.0177, 0.8181, 0.829], ["H", "2i", 0.0596, 0.2579, 0.0167], ["H", "2i", 0.057, 0.3737, 0.4769], ["H", "2i", 0.0639, 0.1525, 0.473], ["H", "2i", 0.2398, 0.042, 0.1865], ["H", "2i", 0.2717, 0.4605, 0.9041], ["H", "2i", 0.298, 0.8434, 0.2191], ["H", "2i", 0.3437, 0.9751, 0.768], ["H", "2i", 0.3268, 0.7133, 0.8205], ["H", "2i", 0.4105, 0.041, 0.3742], ["H", "2i", 0.3933, 0.5326, 0.5817], ["H", "2i", 0.4257, 0.3231, 0.5539], ["H", "2i", 0.4826, 0.1419, 0.0582], ["O", "2i", 0.1148, 0.9055, 0.3236], ["O", "2i", 0.2441, 0.7171, 0.4514], ["O", "2i", 0.2346, 0.479, 0.795], ["O", "2i", 0.2583, 0.3633, 0.2503], ["O", "2i", 0.2977, 0.2065, 0.9225], ["O", "2i", 0.3085, 0.0668, 0.7009], ["O", "2i", 0.3346, 0.5746, 0.1135], ["O", "2i", 0.3898, 0.8433, 0.8623]], "relaxed_in": "r²SCAN+rVV10", "starting_structure": "a measured one from the Crystallography Open Database"}, "ground_state": {"method": "r²SCAN+rVV10", "program": "dft", "energy_above_hull_meV_per_atom": 160, "magnetic_order": "none"}, "notes_on_the_results": {"notes": ["Without the coupling, neither edge is a threefold level that lies clear of the other bands, so no split-off energy is given.", "The remaining notes are on the crystal's structure and ground state.", "Its volume ends 9% smaller than in the measured structure from which it began. The calculation leaves out thermal and zero-point expansion."]}, "run_times": {"this_property": ["r²SCAN single point, 2 runs (60 atoms): 9 s (3×3×3 k-mesh) and 12 s (80 k-points) on 16 vCPUs (AMD EPYC).", "r²SCAN single point with band energies, 3 runs (60 atoms, 3×3×3 k-mesh): from 11 s (bands at 45 k-points) to 19 s (bands at 108 k-points) on 16 vCPUs (AMD EPYC), summing to 42 s.", "r²SCAN+SOC single point with band energies (60 atoms, 3×3×3 k-mesh, with a search for the band edges over many further k-points): 35 s on 16 vCPUs (Intel Xeon).", "Together these used 26 vCPU-minutes."]}}